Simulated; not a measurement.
{"formula": "Cs3Tl2MgBr9", "space_group": "P-3m1", "property": "optical response and colour of a metal", "method": {"name": "r²SCAN+rVV10", "program": "dft", "known_error": "In our tests on 21 metals, its reflectance near 633 nm missed the measured one by 4 percentage points in the median, but by 19 to 28 in copper, TiN and AuAl₂, and in an earlier test by 38 in VN."}, "notes": ["The spectrum is that of independent particles, without local fields or spin–orbit coupling. The free electrons' damping isn't calculated, but taken as 0.1 eV. The transitions between bands are smeared by 0.1 eV, and their lifetimes, which would smooth peaks and dips, are left out.", "A reflectance is a flat surface's at normal incidence, and the colour is that of its mirror reflection in daylight. They and ε are means over polarisations. The film is free-standing and has that mean ε, and the sunlight is AM1.5G. The sphere is far smaller than the wavelength, and a value for a range is a mean over photon energy."], "caution": "Some of these results are doubtful; see the notes after them.", "structure": {"cell": {"a": 7.931, "c": 9.722}, "sites": [["Cs", "1a", 0, 0, 0], ["Cs", "2d", "1/3", "2/3", 0.3399], ["Tl", "2d", "1/3", "2/3", 0.8288], ["Mg", "1b", 0, 0, 0.5], ["Br", "3e", 0.5, 0, 0], ["Br", "6i", 0.1589, 0.8411, 0.657]], "relaxed_in": "r²SCAN+rVV10", "starting_structure": "a calculated one from the Alexandria database"}, "values": {"unscreened_plasma_energy_of_free_electrons_eV": null, "polarisation_of_plasmon_and_onset": "none, as they are those of the mean ε", "lowest_plasmon_eV": null, "interband_onset_eV": null, "reflectance_percent": {"450 nm": 10, "550 nm": 11, "633 nm": 13, "650 nm": 13}, "permittivity_at_633_nm": {"ε1": 4.1, "ε2": 1.6}, "interband_ε2": {"0.5 eV": 16, "0.75 eV": 6.4, "1 eV": 2.5, "1.25 eV": 2.2, "1.5 eV": 0.79, "2 eV": 1.8, "3 eV": 1.2, "5 eV": 0.5}, "colour_CIELAB": {"L*": 40, "a*": 5, "b*": 4, "C*": 6}, "sunlight_absorbed_by_an_opaque_piece_percent": 83, "daylight_through_a_10_nm_film_percent": 82, "width_of_hyperbolic_range_eV": 0.0, "absorption_of_a_small_sphere_in_water_um2_per_um3": {"400 to 700 nm": 7.0, "700 to 1350 nm": 7.4}, "mean_interband_ε2_from_800_to_2500_nm": 4.6}, "ground_state": {"method": "r²SCAN+rVV10", "program": "dft", "energy_above_hull_meV_per_atom": 45, "magnetic_order": "none"}, "notes_on_the_results": {"notes": ["In this method it is a semimetal, whose few free carriers depend on how the Fermi level is smeared. Their plasma energy comes out about 0.4 eV (0.5 across c and 0.2 along c), which is too rough to count as a value, and the plasmon gets none either.", "Up to 8 eV, the mean ε₂ of the transitions between bands has local peaks of 2.0 at 2.1 eV and 1.7 at 3.4 eV. It is already over 1 at 0.3 eV, the lowest energy that is looked at, so no onset is given. But it falls under 1 higher up. Counting only energies below 5 eV, it stays there longest from 4.38 eV, and that stretch ends at 5.15 eV.", "Between 0.5 and 5 eV, a small sphere of it in water absorbs with its most prominent peak at 0.92 eV, where its cross-section for each volume is 34 μm² per μm³ and ε is −2.9 + 1.8i for the polarisation that absorbs most. The sphere's plasmon needs ε₁ near −3.5 and a small ε₂.", "From 0.49 eV to 1.11 eV, ε₁ is negative for one polarisation and positive for another. But to count as hyperbolic it has to be larger in size than ε₂ in both, and no such range is 0.05 eV wide. Within that stretch it comes nearest at 0.80 eV, where ε is −5.8 + 4.5i across c and 5.1 + 5.3i along c.", "The remaining notes are on the crystal's structure and ground state.", "The ground state's bands, in r²SCAN+rVV10, touch or overlap only slightly, and that functional can close a real gap."]}, "run_times": {"this_property": ["r²SCAN+rVV10 single point with independent-particle optics (15 atoms, 100 k-points, 203 bands, k·p interpolation between the k-points): 4.1 min on 4 vCPUs (Intel Xeon)."]}}